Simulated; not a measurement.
{"formula": "C9H6CoN8O2", "space_group": "C2", "property": "orbital make-up of the electronic states", "method": {"name": "r²SCAN+rVV10, with Löwdin's projections of the states", "program": "our DFT code", "known_error": "In our tests on 61 crystals, our DFT code and VASP agreed within 0.05 eV on a centre and 1 point on a share nine times in ten, but another choice of orbitals often changes a share by 10 to 60% of itself, and typically moves a centre by 0.1 eV, or by 0.3 for an early metal's d and 0.7 for a metal's p."}, "notes": ["Our DFT code projects the states on free atoms' orbitals, made orthogonal by Löwdin's method, and our own script averages over energy, so counts and shares are approximate.", "A shell's centre is the mean energy of the middle 80% of its filled states, over all its element's atoms, and its marks are the means around their 10% and 90% points. Its count includes its share of the bonds, so a formally empty shell has one too.", "What a shell has below the lowest energy that is counted, as in the 2s bands of N, O and F, is left out, so its count can be short.", "Energies are from the valence-band top, and states are counted down to −12 eV. A shell may have gaps between its marks, so its centre is a mean and needn't be a level. Weight in a distant band can pull a mark far out, and the centre too.", "The shares of the highest filled and the lowest empty state are means over any states that are degenerate with them. Those within 0.3 eV can differ, since a flatter band nearby can outweigh that state.", "The rest of the states lies in shells that aren't named, such as most elements' outer s, or in no orbital, as between the atoms. Most metals' empty p shells aren't projected on, so their neighbours' counts and shares take in part of that weight.", "The remaining notes are on the crystal's structure and ground state.", "Without a U, the gap in r²SCAN+rVV10 of a compound with moments on an open d shell can be several times too narrow.", "r²SCAN+rVV10 can choose the wrong magnetic order, or give one to a crystal that really has none."], "caution": "The crystal's structure or ground state is in some doubt; see the notes after the results.", "structure": {"cell": {"a": 15.966, "b": 9.404, "c": 7.512, "beta": 106.04}, "sites": [["Co", "2a", 0, 0.0036, 0], ["Co", "2b", 0, 0.505, 0.5], ["C", "4c", 0.0025, 0.703, 0.1537], ["C", "4c", 0.0029, 0.3048, 0.1542], ["C", "4c", 0.106, 0.973, 0.7079], ["C", "4c", 0.1114, 0.9734, 0.4048], ["C", "4c", 0.1942, 0.3623, 0.8293], ["C", "4c", 0.2079, 0.3152, 0.5337], ["C", "4c", 0.2435, 0.2454, 0.9002], ["C", "4c", 0.2411, 0.7, 0.398], ["C", "4c", 0.2382, 0.7052, 0.9034], ["O", "4c", 0.1315, 0.5119, 0.5871], ["O", "4c", 0.1792, 0.5513, 0.1555], ["N", "2a", 0, 0.2383, 0], ["N", "2a", 0, 0.7703, 0], ["N", "4c", 0.0044, 0.6573, 0.2989], ["N", "4c", 0.005, 0.3505, 0.2996], ["N", "4c", 0.087, 0.0023, 0.843], ["N", "4c", 0.0977, 0.0034, 0.2479], ["N", "4c", 0.1351, 0.931, 0.5736], ["N", "4c", 0.1764, 0.3966, 0.6485], ["N", "4c", 0.2241, 0.6624, 0.2162], ["H", "4c", 0.1696, 0.4335, 0.916], ["H", "4c", 0.1923, 0.3506, 0.3916], ["H", "4c", 0.2227, 0.1124, 0.1104], ["H", "4c", 0.1697, 0.6787, 0.8437], ["H", "4c", 0.2557, 0.7936, 0.8275], ["H", "4c", 0.21, 0.6348, 0.4803]], "relaxed_in": "r²SCAN+rVV10", "starting_structure": "a measured one from the Crystallography Open Database"}, "values": {"filled_shells": {"Co 3d": {"electrons_per_atom": 7.2, "centre_eV": -1.96, "lower_mark_eV": -5.5, "upper_mark_eV": -0.1}, "C 2p": {"electrons_per_atom": 2.3, "centre_eV": -5.61, "lower_mark_eV": -9.1, "upper_mark_eV": -2.5}, "O 2p": {"electrons_per_atom": 4.5, "centre_eV": -3.75, "lower_mark_eV": -8.7, "upper_mark_eV": -1.3}, "N 2p": {"electrons_per_atom": 3.2, "centre_eV": -4.84, "lower_mark_eV": -8.0, "upper_mark_eV": -1.5}, "H 1s": {"electrons_per_atom": 0.6, "centre_eV": -6.44, "lower_mark_eV": -9.2, "upper_mark_eV": -4.6}}, "shares_within_0.3_eV_of_the_valence_band_top_percent": {"Co 3d": 83, "N 2p": 8, "C 2p": 5, "O 2p": 2, "the rest": 2}, "shares_within_0.3_eV_of_the_conduction_band_bottom_percent": {"Co 3d": 82, "C 2p": 7, "N 2p": 7, "O 2p": 2, "the rest": 1}, "shares_of_the_highest_filled_state_percent": {"Co 3d": 83, "N 2p": 10, "C 2p": 3, "O 2p": 3, "the rest": 1}, "shares_of_the_lowest_empty_state_percent": {"Co 3d": 87, "C 2p": 6, "N 2p": 5, "the rest": 1}}, "ground_state": {"method": "r²SCAN+rVV10", "program": "our DFT code", "energy_above_hull_meV_per_atom": 402, "magnetic_order": "antiferromagnetic", "kind_of_order_is_decided_in_this_method": false}, "notes_on_the_results": {"notes": ["The remaining notes are on the crystal's structure and ground state.", "Its volume ends 5% smaller than in the measured structure from which it began. The calculation leaves out thermal and zero-point expansion.", "In its magnetic order, a distortion shifts atoms by up to 0.03 Å, which is averaged out in the structure that is given."]}, "run_times": {"this_property": ["Our DFT code, r²SCAN+rVV10 single point with density of states (104 atoms, 3×3×3 k-mesh, 210-point k-mesh for the density of states, spin-polarised): 27 min on 32 vCPUs (AMD EPYC)."]}}